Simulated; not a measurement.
{"formula": "Y3PS6", "space_group": "Cmc2_1", "property": "spin–orbit splittings at the band edges", "method": {"name": "r²SCAN with spin–orbit coupling", "program": "dft", "known_error": "In our tests on 11 semiconductors with no atom heavier than tellurium, r²SCAN's split-off energies were typically 5% under the measured ones (in Carrier and Wei, arXiv:cond-mat/0403409), while its gaps are usually too narrow, and its spin splittings have had only one test against measurement (Sakano et al., arXiv:1205.3005)."}, "notes": ["The bands, and so the gap, were made self-consistent with spin–orbit coupling, with no atom moved.", "Coordinates of k are in the reciprocal axes of the conventional cell.", "The remaining notes are on the crystal's structure and ground state.", "The gap in r²SCAN is typically 20 to 30% too narrow, by our tests."], "values": {"r²SCAN_gap_without_the_coupling_eV": 1.88, "r²SCAN_gap_with_the_coupling_eV": 1.88, "valence_top_at": "near k = (0, 0, 0.31)", "conduction_bottom_at": "Γ", "valence_spin_splitting_meV": 0, "conduction_spin_splitting_meV": 0, "conduction_spin_splitting_coefficient_α_eV_Å": "under 0.05"}, "structure": {"cell": {"a": 10.491, "b": 12.96, "c": 7.002}, "sites": [["Y", "4a", 0, 0.1009, 0], ["Y", "8b", 0.1876, 0.3972, 0.0666], ["P", "4a", 0, 0.3196, 0.6537], ["S", "4a", 0, 0.2792, 0.2023], ["S", "4a", 0, 0.4684, 0.8038], ["S", "8b", 0.1589, 0.2426, 0.7804], ["S", "8b", 0.1636, 0.0222, 0.2827]], "relaxed_in": "r²SCAN", "starting_structure": "a calculated one from the Alexandria database"}, "ground_state": {"method": "r²SCAN", "program": "dft", "energy_above_hull_meV_per_atom": 108, "magnetic_order": "none"}, "notes_on_the_results": {"notes": ["Without the coupling, neither edge is a threefold level that lies clear of the other bands, so no split-off energy is given.", "Spins at the valence edge: the band's two branches lie within 1 meV of each other. The edge lies 0.168 Å⁻¹ from the zone-boundary point k = (0, 0, 0.5), where time reversal makes them meet, and 183 meV higher than the band there. That is more than the splitting, so the edge has been moved by something else, and no linear coefficient describes it.", "Spins at the conduction edge: the band's two branches lie within 1 meV of each other. Near Γ they have no splitting that is linear in k, or one with a coefficient under 0.05 eV Å. The fit gives about 0.048, which is too small to be resolved here."]}, "run_times": {"this_property": ["r²SCAN+SOC single point with band energies (20 atoms, 24 k-points, with a search for the band edges over many further k-points): 1.9 min on 16 vCPUs (AMD EPYC)."]}}